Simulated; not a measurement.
{"formula": "NbVNi2", "space_group": "P4/mmm", "property": "optical response and colour of a metal", "method": {"name": "r²SCAN", "program": "dft", "known_error": "In our tests on 21 metals, its reflectance near 633 nm missed the measured one by 4 percentage points in the median, but by 19 to 28 in copper, TiN and AuAl₂, and in an earlier test by 38 in VN."}, "notes": ["The spectrum is that of independent particles, without local fields or spin–orbit coupling. The free electrons' damping isn't calculated, but taken as 0.1 eV. The transitions between bands are smeared by 0.1 eV, and their lifetimes, which would smooth peaks and dips, are left out.", "A reflectance is a flat surface's at normal incidence, and the colour is that of its mirror reflection in daylight. They and ε are means over polarisations. The film is free-standing and has that mean ε, and the sunlight is AM1.5G. The sphere is far smaller than the wavelength, and a value for a range is a mean over photon energy. The dip is the lowest clear local minimum from 390 to 750 nm, and its place is only rough.", "The lowest plasmon is taken as the first energy at which ε₁ rises through zero with an ε₂ under 2, or under 5 if that zero is sharp. The strongest peak of energy loss can lie far higher. Over 8 eV ε₁ often grazes zero, so the plasmon can be many eV wide, and another zero could have counted. Its energy hasn't been tested against measurement."], "structure": {"cell": {"a": 3.68, "c": 3.788}, "sites": [["Nb", "1a", 0, 0, 0], ["V", "1c", 0.5, 0.5, 0], ["Ni", "2e", 0, 0.5, 0.5]], "relaxed_in": "r²SCAN", "starting_structure": "a calculated one from the Alexandria database"}, "values": {"unscreened_plasma_energy_of_free_electrons_eV": 5.89, "polarisation_of_plasmon_and_onset": "none, as they are those of the mean ε", "lowest_plasmon_eV": 15.72, "interband_onset_eV": null, "reflectance_percent": {"450 nm": 53, "550 nm": 57, "633 nm": 61, "650 nm": 63}, "permittivity_at_633_nm": {"ε1": -7.6, "ε2": 20}, "dip_in_reflectance": {"wavelength_nm": 410, "reflectance_percent": 51}, "interband_ε2": {"0.5 eV": 55, "0.75 eV": 60, "1 eV": 53, "1.25 eV": 48, "1.5 eV": 38, "2 eV": 19, "3 eV": 18, "5 eV": 10}, "plasmonic_quality_−ε1/ε2_at_633_nm": 0.38, "colour_CIELAB": {"L*": 80, "a*": 1, "b*": 4, "C*": 4}, "sunlight_absorbed_by_an_opaque_piece_percent": 34, "daylight_through_a_10_nm_film_percent": 22, "width_of_hyperbolic_range_eV": 0.0, "absorption_of_a_small_sphere_in_water_um2_per_um3": {"400 to 700 nm": 13, "700 to 1350 nm": 3.5}, "mean_interband_ε2_from_800_to_2500_nm": 51}, "ground_state": {"method": "r²SCAN", "program": "dft", "energy_above_hull_meV_per_atom": 89, "magnetic_order": "none"}, "notes_on_the_results": {"notes": ["The mean ε₁ first rises through zero at 2.87 eV, but with an ε₂ of 18 that is too damped to count as a plasmon. The lowest zero that is sharp, or has little loss, is the plasmon at 15.72 eV.", "The mean ε₂ of the transitions between bands is already over 1 at 0.3 eV, the lowest energy that is looked at, so no onset is given. A clear window, in which it stays under 1 just above the plasmon, is looked for only where the plasmon lies under 5 eV.", "At 633 nm, by axis, ε is −12 + 21i across c and 1.1 + 16i along c. Depending on the polarisation, it reflects 67% across c and 49% along c, a contrast of 18 points.", "The absorption of a small sphere of it in water has no strong, clear peak between 0.5 and 5 eV, but rises to 48 μm² per μm³ by 5 eV. The sphere's plasmon needs ε₁ near −3.5 and a small ε₂.", "From 1.93 eV to 2.95 eV, ε₁ is negative for one polarisation and positive for another, and that is the widest of several such stretches. But to count as hyperbolic it has to be larger in size than ε₂ in both, and no such range is 0.05 eV wide. Within that stretch it comes nearest at 2.14 eV, where ε is −7.8 + 20i across c and 4.6 + 19i along c."]}, "run_times": {"this_property": ["r²SCAN single point with independent-particle optics (4 atoms, 1,134 k-points, 567-point k-mesh for the optics, 69 bands, k·p interpolation between the k-points): 57 s on 4 vCPUs (Intel Xeon)."]}}